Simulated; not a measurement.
{"formula": "Sc2Ti3Si4", "space_group": "P2_1/c", "property": "optical response and colour of a metal", "method": {"name": "r²SCAN", "program": "dft", "known_error": "In our tests on 21 metals, its reflectance near 633 nm missed the measured one by 4 percentage points in the median, but by 19 to 28 in copper, TiN and AuAl₂, and in an earlier test by 38 in VN."}, "notes": ["The spectrum is that of independent particles, without local fields or spin–orbit coupling. The free electrons' damping isn't calculated, but taken as 0.1 eV. The transitions between bands are smeared by 0.1 eV, and their lifetimes, which would smooth peaks and dips, are left out.", "A reflectance is a flat surface's at normal incidence, and the colour is that of its mirror reflection in daylight. They and ε are means over polarisations. The film is free-standing and has that mean ε, and the sunlight is AM1.5G. The sphere is far smaller than the wavelength, and a value for a range is a mean over photon energy.", "The lowest plasmon is taken as the first energy at which ε₁ rises through zero with an ε₂ under 2, or under 5 if that zero is sharp. The strongest peak of energy loss can lie far higher. Over 8 eV ε₁ often grazes zero, so the plasmon can be many eV wide, and another zero could have counted. Its energy hasn't been tested against measurement."], "values": {"unscreened_plasma_energy_of_free_electrons_eV": 2.18, "least_unscreened_plasma_energy_over_polarisations_eV": 2.07, "polarisation_of_plasmon_and_onset": "none, as they are those of the mean ε", "lowest_plasmon_eV": 17.43, "interband_onset_eV": null, "reflectance_percent": {"450 nm": 44, "550 nm": 47, "633 nm": 47, "650 nm": 48}, "permittivity_at_633_nm": {"ε1": 3.8, "ε2": 17}, "interband_ε2": {"0.5 eV": 75, "0.75 eV": 41, "1 eV": 25, "1.25 eV": 20, "1.5 eV": 19, "2 eV": 16, "3 eV": 14, "5 eV": 9.4}, "colour_CIELAB": {"L*": 74, "a*": 0, "b*": 2, "C*": 2}, "sunlight_absorbed_by_an_opaque_piece_percent": 49, "daylight_through_a_10_nm_film_percent": 28, "width_of_hyperbolic_range_eV": 0.0, "absorption_of_a_small_sphere_in_water_um2_per_um3": {"400 to 700 nm": 15, "700 to 1350 nm": 6.4}, "mean_interband_ε2_from_800_to_2500_nm": 32}, "structure": {"cell": {"a": 6.86, "b": 6.848, "c": 6.65, "beta": 108.85}, "sites": [["Sc", "4e", 0.3095, 0.1704, 0.4326], ["Ti", "2a", 0, 0, 0], ["Ti", "4e", 0.2461, 0.6802, 0.2521], ["Si", "4e", 0.0098, 0.1252, 0.6311], ["Si", "4e", 0.4194, 0.5336, 0.6358]], "relaxed_in": "r²SCAN", "starting_structure": "a calculated one from the Alexandria database"}, "ground_state": {"method": "r²SCAN", "program": "dft", "energy_above_hull_meV_per_atom": 0, "magnetic_order": "none"}, "notes_on_the_results": {"notes": ["The free electrons' plasma energy is 2.18 eV (2.3 at 3° from c, 2.2 along b and 2.1 nearly perpendicular to the bc plane). The mean ε₁ first rises through zero at 1.13 eV, but with an ε₂ of 21 that is too damped to count as a plasmon. The lowest zero that is sharp, or has little loss, is the plasmon at 17.43 eV.", "The mean ε₂ of the transitions between bands is already over 1 at 0.3 eV, the lowest energy that is looked at, so no onset is given. A clear window, in which it stays under 1 just above the plasmon, is looked for only where the plasmon lies under 5 eV.", "At 633 nm, depending on the polarisation, the reflectance runs from 46 to 49%, a contrast of 2 points by the unrounded values.", "The absorption of a small sphere of it in water has no strong, clear peak between 0.5 and 5 eV, but rises to 41 μm² per μm³ by 5 eV. The sphere's plasmon needs ε₁ near −3.5 and a small ε₂.", "From 6.04 eV to 6.41 eV, ε₁ is negative for one polarisation and positive for another, and that is the widest of several such stretches. But to count as hyperbolic it has to be larger in size than ε₂ in both, and no such range is 0.05 eV wide. Within that stretch it comes nearest at 6.19 eV, where ε is −1.0 + 11i along b and 0.97 + 9.9i nearly perpendicular to the ab plane."]}, "run_times": {"this_property": ["r²SCAN single point with independent-particle optics (18 atoms, 240 k-points, 120-point k-mesh for the optics, 214 bands, k·p interpolation between the k-points): 55 s on 16 vCPUs (AMD EPYC)."]}}